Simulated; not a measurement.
{"formula": "YFeCo3B", "space_group": "P6/mmm", "property": "Bader charges", "method": {"name": "r²SCAN, with Bader's analysis of the density", "program": "our DFT code", "known_error": "In our tests on over 100 crystals, our DFT code's and VASP's mean charges of an element differed by 0.01 e in the median, and by about 0.3 e at most, in perchlorates, where our DFT code's match a calculation with all the electrons."}, "notes": ["A Bader charge is not an oxidation state: in a salt it's usually smaller, and in an alloy it also counts how the atoms share the space.", "Our own script averages the atoms' charges, and gives any maximum of the density on a bond between two like atoms of a non-metal or metalloid to those atoms.", "Electrons between the atoms, as in an electride, count as an atom's unless the density has a maximum there.", "The remaining notes are on the crystal's structure and ground state.", "r²SCAN puts the magnetic metals Cr, Fe and Co too low in energy beside many of their compounds, so one that has been made can seem unstable, most of all where that element is among its competing phases.", "r²SCAN can give a metal moments that are too large, or that the real one lacks, and can choose the wrong order."], "values": {"mean_charges_e": {"Y": 1.66, "Fe": -0.04, "Co": -0.35, "B": -0.58}, "mean_basin_volumes_Å3": {"Y": 14.1, "Fe": 13.2, "Co": 13.2, "B": 8.7}}, "structure": {"cell": {"a": 5.061, "c": 6.804}, "sites": [["Y", "1a", 0, 0, 0], ["Y", "1b", 0, 0, 0.5], ["Fe", "2c", "1/3", "2/3", 0], ["Co", "6i", 0.5, 0, 0.2869], ["B", "2d", "1/3", "2/3", 0.5]], "relaxed_in": "r²SCAN", "starting_structure": "a calculated one from the Materials Project"}, "ground_state": {"method": "r²SCAN", "program": "our DFT code", "energy_above_hull_meV_per_atom": 74, "magnetic_order": "antiferromagnetic"}, "run_times": {"this_property": ["Our DFT code, r²SCAN single point with Bader charges (24 atoms, 400 k-points, spin-polarised): 45 s on 16 vCPUs (AMD EPYC)."]}}